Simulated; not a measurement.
{"formula": "ZnSO4", "space_group": "Pnma", "property": "Bader charges", "method": {"name": "r²SCAN, with Bader's analysis of the density", "program": "our DFT code", "known_error": "In our tests on over 100 crystals, our DFT code's and VASP's mean charges of an element differed by 0.01 e in the median, and by about 0.3 e at most, in perchlorates, where our DFT code's match a calculation with all the electrons."}, "notes": ["A Bader charge is not an oxidation state: in a salt it's usually smaller, and in an alloy it also counts how the atoms share the space.", "Our own script averages the atoms' charges, and gives any maximum of the density on a bond between two like atoms of a non-metal or metalloid to those atoms.", "The remaining notes are on the crystal's structure and ground state.", "The gap in r²SCAN is typically 20 to 30% too narrow, by our tests."], "structure": {"cell": {"a": 8.615, "b": 6.677, "c": 4.763}, "sites": [["Zn", "4a", 0, 0, 0], ["S", "4c", 0.1785, 0.25, 0.4709], ["O", "4c", 0.1261, 0.25, 0.7676], ["O", "4c", 0.353, 0.25, 0.453], ["O", "8d", 0.125, 0.0663, 0.3332]], "relaxed_in": "r²SCAN", "starting_structure": "a measured one from the Crystallography Open Database"}, "values": {"mean_charges_e": {"Zn": 1.49, "S": 4.1, "O": -1.4}, "mean_basin_volumes_Å3": {"Zn": 9.1, "S": 3.4, "O": 14.0}}, "ground_state": {"method": "r²SCAN", "program": "our DFT code", "energy_above_hull_meV_per_atom": 0, "magnetic_order": "none"}, "run_times": {"this_property": ["Our DFT code, r²SCAN single point with Bader charges (24 atoms, 144 k-points): 24 s on 4 vCPUs (AMD EPYC)."]}}